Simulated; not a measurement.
{"formula": "ZrV2", "space_group": "Imma", "property": "the elastic constants, and the bulk, shear and Young's moduli, in HSE06", "method": {"name": "small strains in HSE06, starting from the crystal as relaxed in HSE06", "program": "dft", "run_in": "HSE06", "in_general": "The crystal is relaxed in HSE06, with D3 dispersion if its ground state is in HSE06+D3 or has layers, chains or molecules, and strained slightly along each independent direction, in its magnetic order. Each cell's atoms are relaxed on a coarse k-mesh, and r²SCAN's change of stress on a fine one corrects for that, except in magnetic, correlated or nearly gapless insulators. The moduli are Hill's means at 0 K. The DFT code relaxes the crystal and each strained cell's atoms, and gives the stresses. Our own scripts combine them and fit the constants.", "caveats": ["Those differ slightly, which adds to the error of any difference between the runs, and can by itself fail a check."]}, "caution": "Some of these results are doubtful; see the notes after them.", "values": {"bulk_modulus_in_HSE06_in_GPa": null, "shear_modulus_in_HSE06_in_GPa": null, "Young's_modulus_in_HSE06_in_GPa": null}, "structure": {"cell": {"a": 4.981, "b": 5.358, "c": 7.942}, "sites": [["Zr", "4e", 0, 0.25, 0.6252], ["V", "4a", 0, 0, 0], ["V", "4c", 0.25, 0.25, 0.25]], "relaxed_in": "HSE06", "starting_structure": "a measured one from the Crystallography Open Database"}, "notes_on_the_results": {"notes": ["There are no reliable elastic constants in HSE06. A strained cell lies 19.6 meV per atom higher than it would if its stress were linear in the strain, so the stresses give no reliable elastic constants. That can happen where a strain lets an open shell's orbitals or spins settle into another state, or where the crystal is near an instability.", "A linear fit to the stresses all the same gives, in GPa, C₁₁ = 138, C₁₂ = 109, C₁₃ = 70.2, C₂₂ = 131, C₂₃ = 78.1, C₃₃ = 196, C₄₄ = 49.9, C₅₅ = 46.7, C₆₆ = −49.1 (atoms relaxed under strains of about 2%, x along a and y in the plane of a and b). By those the crystal would be mechanically unstable. These numbers may be far off, and don't count as results."], "on_the_method": {"caveats": ["Its ground state is ferrimagnetic by opposed spins, unequal in size or number, on sites that are all alike in the starting structure."]}}, "run_times": {"this_calculation": ["r²SCAN relaxation in a fixed cell for the elastic constants, 7 runs (6 atoms, 14×14×14 k-mesh, spin-polarised, 3 steps): 2.2 to 4.9 min each on 16 vCPUs, summing to 24 min.", "HSE06 relaxation in a fixed cell for the elastic constants, 7 runs (6 atoms, 5×5×5 k-mesh, spin-polarised): from 4.0 min (3 steps) to 28 min (5 steps) on 16 vCPUs, summing to 1.8 h.", "r²SCAN single point for the elastic constants, 13 runs (6 atoms, spin-polarised): from 11 s (5×5×5 k-mesh) to 45 s (6×6×6 k-mesh) on 4 vCPUs (Intel Xeon), summing to 5.7 min.", "r²SCAN single point for the elastic constants, 7 runs (6 atoms, 14×14×14 k-mesh, spin-polarised): 32 s to 2.4 min each on 16 vCPUs, summing to 9.0 min.", "HSE06 single point for the elastic constants, 6 runs (6 atoms, 6×6×6 k-mesh, spin-polarised): 10 to 20 min each on 16 vCPUs, summing to 82 min.", "Together these used 60 vCPU-hours."]}}